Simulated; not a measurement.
{"material": "amorphous La₀.₉Tm₀.₁O₁.₅ on 4H-SiC", "family": "amorphous insulators on GaN and silicon carbide", "design": {"channel": "4H-SiC", "host": "La", "guest": "Tm", "share": 0.1, "nitrogen": 0}, "what": "one periodic stack of amorphous La₀.₉Tm₀.₁O₁.₅ and 4H-SiC(0001), with two interfaces", "formula": "La31Tm3C120H24O63Si120", "method": "Quenched from the melt with the learned potential PET-MAD, and partly relaxed in r²SCAN (our DFT code) with the channel's inner planes held. The barriers use this stack's line-up, HSE06 edges for the channel, and dielectric-dependent PBE0 edges for the vibrating glass. The channel is two mirrored halves, whose backs are capped with hydrogen and face each other across a gap.", "check_against_measurements": {"summary": "Barriers for holes were compared with 18 photoemission values from three groups, mostly of simple oxides on GaN. A change of insulator within one group's values was 0.63 eV off, against 1.03 eV for predicting no change, but among the metal oxides alone it was hardly better than predicting no change. Barriers for electrons failed the same check (1.6 eV off, no better than no change), and oxynitrides, the interface's own dipole and the other properties are unchecked.", "properties": {"barrier for holes": {"bar": "missed, with an error in a change of 0.63 eV, where 0.5 was allowed and predicting no change gives 1.03", "least_change_taken_as_resolved": "0.65 eV"}}, "failed": {"barrier for electrons": "an error in a change of 1.63 eV, against a bar of 0.50 and 1.60 for predicting no change"}}, "known_limit": "Against 12 measured cases on GaN and SiC, ten of this method's conduction edges were within about 0.8 eV, as often high as low. MgO's was about 3 eV too low, and that of an oxide of Al and Ti 1.5 eV too high. So a change in the barrier for electrons between insulators was no better than predicting none. Where our DFT code holds a lanthanide's 4f shell in the core, it uses pslibrary's PAW files with an added f projector. That projector was set by agreement with VASP, so a repeat in VASP isn't wholly independent.", "caveats": ["The learned potential treated Tm as Lu. DFT has Tm with its 4f shell in the core, so the edges leave out any 4f levels.", "By our own rule, a cell is partly crystallised if its cations' strongest Bragg peak is over half a perfect crystal's. Glassy ones have 0.15 to 0.4 of it, and some lie between.", "The hybrid's gaps of these glasses can miss those of real films by about 2 eV either way. Silica's is 9.9 eV against a measured 8.9 (Afanas'ev and Stesmans, 2000), and MgO's barriers on GaN are 2.3 eV for holes and 0.1 for electrons, against a measured 1.2 and 2.8 (Supardan and colleagues, 2019)."], "caution": "Some of these results are doubtful; see the notes after them.", "quench_ps": 13.8, "partly_crystallised": false, "strongest_bragg_peak_of_the_cations": 0.402, "barriers_ev": {"electrons": 0.347, "holes": 1.597}, "r2scan_gap_at_one_k_point_ev": 1.782, "largest_force_left_ev_angstrom": 0.411, "structure_from_learned_potential": {"lattice_angstrom": [[9.228, 5.328, 0.0], [-9.228, 5.328, 0.0], [0.0, 0.0, 46.105]], "sites_fractional": [["Si", 0.9996, 0.5012, 0.5935], ["Si", 0.1661, 0.8355, 0.5915], ["Si", 0.9956, 0.9987, 0.5955], ["Si", 0.1647, 0.3342, 0.5963], ["Si", 0.3334, 0.6747, 0.5954], ["Si", 0.3283, 0.1646, 0.5948], ["Si", 0.502, 0.4997, 0.5963], ["Si", 0.6623, 0.8355, 0.5952], ["Si", 0.5006, 0.0078, 0.594], ["Si", 0.6756, 0.3372, 0.5937], ["Si", 0.8358, 0.6695, 0.5967], ["Si", 0.8321, 0.1653, 0.5936], ["C", 0.1665, 0.6678, 0.5801], ["C", 0.332, 0.0025, 0.58], ["C", 0.1634, 0.1671, 0.5816], ["C", 0.3342, 0.5031, 0.5828], ["C", 0.4987, 0.838, 0.5808], ["C", 0.5006, 0.3321, 0.5819], ["C", 0.6669, 0.668, 0.5823], ["C", 0.8312, 0.9982, 0.5806], ["C", 0.6686, 0.1692, 0.5796], ["C", 0.836, 0.5057, 0.5802], ["C", 0.9982, 0.835, 0.5807], ["C", 0.0005, 0.3341, 0.5807], ["Si", 0.1668, 0.667, 0.5394], ["Si", 0.3329, 0.0004, 0.5394], ["Si", 0.1658, 0.1668, 0.5403], ["Si", 0.3335, 0.5006, 0.5408], ["Si", 0.4999, 0.834, 0.54], ["Si", 0.5, 0.3331, 0.5404], ["Si", 0.6667, 0.6667, 0.5407], ["Si", 0.8329, 0.9993, 0.5399], ["Si", 0.667, 0.167, 0.5394], ["Si", 0.8336, 0.5013, 0.5397], ["Si", 0.9995, 0.8334, 0.5398], ["Si", 0.0003, 0.3333, 0.5399], ["C", 0.1667, 0.5, 0.5262], ["C", 0.3333, 0.8333, 0.5262], ["C", 0.1667, 1.0, 0.5262], ["C", 0.3333, 0.3333, 0.5262], ["C", 0.5, 0.6667, 0.5262], ["C", 0.5, 0.1667, 0.5262], ["C", 0.6667, 0.5, 0.5262], ["C", 0.8333, 0.8333, 0.5262], ["C", 0.6667, 1.0, 0.5262], ["C", 0.8333, 0.3333, 0.5262], ["C", 0.0, 0.6667, 0.5262], ["C", 0.0, 0.1667, 0.5262], ["Si", 0.1667, 0.5, 0.4852], ["Si", 0.3333, 0.8333, 0.4852], ["Si", 0.1667, 1.0, 0.4852], ["Si", 0.3333, 0.3333, 0.4852], ["Si", 0.5, 0.6667, 0.4852], ["Si", 0.5, 0.1667, 0.4852], ["Si", 0.6667, 0.5, 0.4852], ["Si", 0.8333, 0.8333, 0.4852], ["Si", 0.6667, 1.0, 0.4852], ["Si", 0.8333, 0.3333, 0.4852], ["Si", 0.0, 0.6667, 0.4852], ["Si", 0.0, 0.1667, 0.4852], ["C", 0.1667, 0.6667, 0.4715], ["C", 0.3333, 0.0, 0.4715], ["C", 0.1667, 0.1667, 0.4715], ["C", 0.3333, 0.5, 0.4715], ["C", 0.5, 0.8333, 0.4715], ["C", 0.5, 0.3333, 0.4715], ["C", 0.6667, 0.6667, 0.4715], ["C", 0.8333, 0.0, 0.4715], ["C", 0.6667, 0.1667, 0.4715], ["C", 0.8333, 0.5, 0.4715], ["C", 0.0, 0.8333, 0.4715], ["C", 0.0, 0.3333, 0.4715], ["Si", 0.1667, 0.6667, 0.4305], ["Si", 0.3333, 0.0, 0.4305], ["Si", 0.1667, 0.1667, 0.4305], ["Si", 0.3333, 0.5, 0.4305], ["Si", 0.5, 0.8333, 0.4305], ["Si", 0.5, 0.3333, 0.4305], ["Si", 0.6667, 0.6667, 0.4305], ["Si", 0.8333, 0.0, 0.4305], ["Si", 0.6667, 0.1667, 0.4305], ["Si", 0.8333, 0.5, 0.4305], ["Si", 0.0, 0.8333, 0.4305], ["Si", 0.0, 0.3333, 0.4305], ["C", 1.0, 0.5, 0.417], ["C", 0.1667, 0.8333, 0.417], ["C", 0.0, 0.0, 0.417], ["C", 0.1667, 0.3333, 0.417], ["C", 0.3333, 0.6667, 0.417], ["C", 0.3333, 0.1667, 0.417], ["C", 0.5, 0.5, 0.417], ["C", 0.6667, 0.8333, 0.417], ["C", 0.5, 1.0, 0.417], ["C", 0.6667, 0.3333, 0.417], ["C", 0.8333, 0.6667, 0.417], ["C", 0.8333, 0.1667, 0.417], ["Si", 1.0, 0.5, 0.3759], ["Si", 0.1667, 0.8333, 0.3759], ["Si", 0.0, 0.0, 0.3759], ["Si", 0.1667, 0.3333, 0.3759], ["Si", 0.3333, 0.6667, 0.3759], ["Si", 0.3333, 0.1667, 0.3759], ["Si", 0.5, 0.5, 0.3759], ["Si", 0.6667, 0.8333, 0.3759], ["Si", 0.5, 1.0, 0.3759], ["Si", 0.6667, 0.3333, 0.3759], ["Si", 0.8333, 0.6667, 0.3759], ["Si", 0.8333, 0.1667, 0.3759], ["C", 0.1667, 0.6667, 0.3623], ["C", 0.3333, 0.0, 0.3623], ["C", 0.1667, 0.1667, 0.3623], ["C", 0.3333, 0.5, 0.3623], ["C", 0.5, 0.8333, 0.3623], ["C", 0.5, 0.3333, 0.3623], ["C", 0.6667, 0.6667, 0.3623], ["C", 0.8333, 0.0, 0.3623], ["C", 0.6667, 0.1667, 0.3623], ["C", 0.8333, 0.5, 0.3623], ["C", 0.0, 0.8333, 0.3623], ["C", 0.0, 0.3333, 0.3623], ["H", 0.1667, 0.6667, 0.3391], ["H", 0.3333, 0.0, 0.3391], ["H", 0.1667, 0.1667, 0.3391], ["H", 0.3333, 0.5, 0.3391], ["H", 0.5, 0.8333, 0.3391], ["H", 0.5, 0.3333, 0.3391], ["H", 0.6667, 0.6667, 0.3391], ["H", 0.8333, 0.0, 0.3391], ["H", 0.6667, 0.1667, 0.3391], ["H", 0.8333, 0.5, 0.3391], ["H", 0.0, 0.8333, 0.3391], ["H", 0.0, 0.3333, 0.3391], ["Si", 0.0043, 0.5006, 0.9991], ["Si", 0.1705, 0.8374, 0.9991], ["Si", 0.0071, 0.006, 0.9997], ["Si", 0.1669, 0.3352, 0.0047], ["Si", 0.3336, 0.67, 0.0006], ["Si", 0.3389, 0.1776, 0.9999], ["Si", 0.4953, 0.5026, 0.0006], ["Si", 0.6667, 0.8345, 0.9987], ["Si", 0.5018, 0.005, 0.9985], ["Si", 0.6701, 0.3368, 0.9989], ["Si", 0.835, 0.6696, 0.9983], ["Si", 0.8353, 0.1662, 0.9984], ["C", 0.1673, 0.6693, 0.0137], ["C", 0.3359, 0.006, 0.0128], ["C", 0.1706, 0.1703, 0.0148], ["C", 0.3324, 0.504, 0.0153], ["C", 0.5016, 0.8374, 0.0131], ["C", 0.5051, 0.3398, 0.0138], ["C", 0.6673, 0.6684, 0.0129], ["C", 0.8354, 0.0005, 0.0128], ["C", 0.6691, 0.1692, 0.0127], ["C", 0.837, 0.5033, 0.0124], ["C", 0.0019, 0.8355, 0.0129], ["C", 0.9981, 0.333, 0.0142], ["Si", 0.1665, 0.6672, 0.0544], ["Si", 0.3339, 0.001, 0.054], ["Si", 0.1672, 0.1669, 0.0553], ["Si", 0.333, 0.5006, 0.0556], ["Si", 0.5005, 0.8345, 0.0542], ["Si", 0.5013, 0.3344, 0.0545], ["Si", 0.6672, 0.6671, 0.0541], ["Si", 0.8333, 0.9998, 0.054], ["Si", 0.6669, 0.1669, 0.0539], ["Si", 0.8339, 0.5008, 0.0539], ["Si", 0.0, 0.8332, 0.0541], ["Si", 0.9993, 0.3331, 0.055], ["C", 0.1667, 0.5, 0.0681], ["C", 0.3333, 0.8333, 0.0681], ["C", 0.1667, 1.0, 0.0681], ["C", 0.3333, 0.3333, 0.0681], ["C", 0.5, 0.6667, 0.0681], ["C", 0.5, 0.1667, 0.0681], ["C", 0.6667, 0.5, 0.0681], ["C", 0.8333, 0.8333, 0.0681], ["C", 0.6667, 1.0, 0.0681], ["C", 0.8333, 0.3333, 0.0681], ["C", 0.0, 0.6667, 0.0681], ["C", 0.0, 0.1667, 0.0681], ["Si", 0.1667, 0.5, 0.1092], ["Si", 0.3333, 0.8333, 0.1092], ["Si", 0.1667, 1.0, 0.1092], ["Si", 0.3333, 0.3333, 0.1092], ["Si", 0.5, 0.6667, 0.1092], ["Si", 0.5, 0.1667, 0.1092], ["Si", 0.6667, 0.5, 0.1092], ["Si", 0.8333, 0.8333, 0.1092], ["Si", 0.6667, 1.0, 0.1092], ["Si", 0.8333, 0.3333, 0.1092], ["Si", 0.0, 0.6667, 0.1092], ["Si", 0.0, 0.1667, 0.1092], ["C", 0.1667, 0.6667, 0.1229], ["C", 0.3333, 0.0, 0.1229], ["C", 0.1667, 0.1667, 0.1229], ["C", 0.3333, 0.5, 0.1229], ["C", 0.5, 0.8333, 0.1229], ["C", 0.5, 0.3333, 0.1229], ["C", 0.6667, 0.6667, 0.1229], ["C", 0.8333, 0.0, 0.1229], ["C", 0.6667, 0.1667, 0.1229], ["C", 0.8333, 0.5, 0.1229], ["C", 0.0, 0.8333, 0.1229], ["C", 0.0, 0.3333, 0.1229], ["Si", 0.1667, 0.6667, 0.1638], ["Si", 0.3333, 0.0, 0.1638], ["Si", 0.1667, 0.1667, 0.1638], ["Si", 0.3333, 0.5, 0.1638], ["Si", 0.5, 0.8333, 0.1638], ["Si", 0.5, 0.3333, 0.1638], ["Si", 0.6667, 0.6667, 0.1638], ["Si", 0.8333, 0.0, 0.1638], ["Si", 0.6667, 0.1667, 0.1638], ["Si", 0.8333, 0.5, 0.1638], ["Si", 0.0, 0.8333, 0.1638], ["Si", 0.0, 0.3333, 0.1638], ["C", 1.0, 0.5, 0.1774], ["C", 0.1667, 0.8333, 0.1774], ["C", 0.0, 0.0, 0.1774], ["C", 0.1667, 0.3333, 0.1774], ["C", 0.3333, 0.6667, 0.1774], ["C", 0.3333, 0.1667, 0.1774], ["C", 0.5, 0.5, 0.1774], ["C", 0.6667, 0.8333, 0.1774], ["C", 0.5, 1.0, 0.1774], ["C", 0.6667, 0.3333, 0.1774], ["C", 0.8333, 0.6667, 0.1774], ["C", 0.8333, 0.1667, 0.1774], ["Si", 1.0, 0.5, 0.2184], ["Si", 0.1667, 0.8333, 0.2184], ["Si", 0.0, 0.0, 0.2184], ["Si", 0.1667, 0.3333, 0.2184], ["Si", 0.3333, 0.6667, 0.2184], ["Si", 0.3333, 0.1667, 0.2184], ["Si", 0.5, 0.5, 0.2184], ["Si", 0.6667, 0.8333, 0.2184], ["Si", 0.5, 1.0, 0.2184], ["Si", 0.6667, 0.3333, 0.2184], ["Si", 0.8333, 0.6667, 0.2184], ["Si", 0.8333, 0.1667, 0.2184], ["C", 0.1667, 0.6667, 0.2321], ["C", 0.3333, 0.0, 0.2321], ["C", 0.1667, 0.1667, 0.2321], ["C", 0.3333, 0.5, 0.2321], ["C", 0.5, 0.8333, 0.2321], ["C", 0.5, 0.3333, 0.2321], ["C", 0.6667, 0.6667, 0.2321], ["C", 0.8333, 0.0, 0.2321], ["C", 0.6667, 0.1667, 0.2321], ["C", 0.8333, 0.5, 0.2321], ["C", 0.0, 0.8333, 0.2321], ["C", 0.0, 0.3333, 0.2321], ["H", 0.1667, 0.6667, 0.2553], ["H", 0.3333, 0.0, 0.2553], ["H", 0.1667, 0.1667, 0.2553], ["H", 0.3333, 0.5, 0.2553], ["H", 0.5, 0.8333, 0.2553], ["H", 0.5, 0.3333, 0.2553], ["H", 0.6667, 0.6667, 0.2553], ["H", 0.8333, 0.0, 0.2553], ["H", 0.6667, 0.1667, 0.2553], ["H", 0.8333, 0.5, 0.2553], ["H", 0.0, 0.8333, 0.2553], ["H", 0.0, 0.3333, 0.2553], ["La", 0.607, 0.4866, 0.9315], ["O", 0.9092, 0.4471, 0.901], ["O", 0.8606, 0.2895, 0.7419], ["O", 0.5007, 0.0088, 0.9628], ["La", 0.1636, 0.1302, 0.7993], ["O", 0.4246, 0.5067, 0.9052], ["La", 0.3002, 0.0436, 0.9303], ["O", 0.2962, 0.557, 0.7505], ["O", 0.6719, 0.3392, 0.9633], ["La", 0.3234, 0.3502, 0.8657], ["O", 0.1238, 0.3122, 0.8316], ["O", 0.9101, 0.5756, 0.7004], ["O", 0.6993, 0.3471, 0.6286], ["O", 0.6142, 0.4641, 0.7438], ["O", 0.0694, 0.886, 0.9095], ["O", 0.0011, 0.5035, 0.6285], ["La", 0.8633, 0.6906, 0.7377], ["La", 0.0763, 0.7404, 0.8013], ["O", 0.2931, 0.1189, 0.8794], ["La", 0.7889, 0.8846, 0.7992], ["O", 0.7526, 0.6682, 0.8975], ["O", 0.0152, 0.9292, 0.699], ["O", 0.543, 0.6976, 0.7873], ["O", 0.5017, 0.9974, 0.733], ["La", 0.6146, 0.7471, 0.8656], ["O", 0.1215, 0.2853, 0.7087], ["O", 0.9891, 0.9973, 0.8418], ["O", 0.3809, 0.3178, 0.6852], ["La", 0.9052, 0.14, 0.8624], ["La", 0.2236, 0.4428, 0.9372], ["Tm", 0.5136, 0.2973, 0.6531], ["O", 0.1629, 0.3305, 0.632], ["O", 0.4654, 0.5005, 0.9662], ["O", 0.1157, 0.7298, 0.7488], ["O", 0.2937, 0.8826, 0.6823], ["O", 0.9931, 0.8788, 0.7784], ["La", 0.249, 0.9479, 0.7263], ["La", 0.141, 0.1453, 0.6666], ["O", 0.4987, 0.0312, 0.6284], ["La", 0.926, 0.3368, 0.7974], ["O", 0.8502, 0.6824, 0.632], ["La", 0.7856, 0.82, 0.6656], ["La", 0.0771, 0.5099, 0.7273], ["O", 0.5045, 0.4878, 0.6319], ["O", 0.0348, 0.6896, 0.8547], ["O", 0.6952, 0.9578, 0.8376], ["La", 0.5154, 0.7802, 0.7399], ["O", 0.2341, 0.6477, 0.9091], ["La", 0.6379, 0.2555, 0.731], ["La", 0.4883, 0.1187, 0.8575], ["O", 0.2522, 0.9779, 0.826], ["La", 0.8705, 0.3174, 0.6622], ["O", 0.7551, 0.844, 0.7431], ["La", 0.0257, 0.6553, 0.9294], ["La", 0.1283, 0.5277, 0.8645], ["La", 0.7344, 0.2265, 0.9267], ["Tm", 0.3249, 0.5481, 0.8004], ["La", 0.7782, 0.5, 0.864], ["O", 0.3309, 0.6641, 0.9655], ["O", 0.3443, 0.2021, 0.9652], ["O", 0.9482, 0.1321, 0.7821], ["O", 0.6623, 0.8308, 0.9632], ["O", 0.8414, 0.1685, 0.9634], ["O", 0.8292, 0.161, 0.6285], ["O", 0.5361, 0.3429, 0.8388], ["O", 0.8338, 0.6714, 0.9624], ["O", 0.3284, 0.6907, 0.6306], ["La", 0.6106, 0.4917, 0.7972], ["O", 0.9865, 0.9882, 0.6309], ["O", 0.3769, 0.5883, 0.8465], ["Tm", 0.1057, 0.9182, 0.8636], ["O", 0.0302, 0.0219, 0.9651], ["O", 0.8389, 0.313, 0.8435], ["O", 0.6242, 0.2223, 0.683], ["O", 0.7282, 0.6749, 0.8324], ["O", 0.8484, 0.524, 0.7868], ["La", 0.5362, 0.9514, 0.6697], ["O", 0.6056, 0.317, 0.8972], ["O", 0.2858, 0.1473, 0.7517], ["O", 0.0155, 0.4914, 0.9641], ["O", 0.3198, 0.1585, 0.6305], ["O", 0.4791, 0.0121, 0.9026], ["O", 0.1319, 0.5574, 0.8074], ["O", 0.7364, 0.9635, 0.9008], ["O", 0.6503, 0.8379, 0.6304], ["La", 0.8646, 0.8911, 0.9312], ["O", 0.1785, 0.8387, 0.9639], ["La", 0.3531, 0.3711, 0.7344], ["La", 0.342, 0.5337, 0.6631], ["La", 0.0872, 0.7081, 0.6592], ["O", 0.1367, 0.5376, 0.6807], ["O", 0.1144, 0.3168, 0.8936], ["O", 0.7933, 0.0411, 0.6857], ["La", 0.4792, 0.8292, 0.9302], ["La", 0.9176, 0.0908, 0.7294], ["O", 0.5288, 0.7239, 0.6907], ["O", 0.3547, 0.3739, 0.7896]]}, "structure_after_r2scan": {"lattice_angstrom": [[9.228, 5.328, 0.0], [-9.228, 5.328, 0.0], [0.0, 0.0, 46.105]], "sites_fractional": [["Si", 0.9972, 0.5006, 0.5937], ["Si", 0.166, 0.8356, 0.5846], ["Si", 0.9956, 0.9984, 0.5948], ["Si", 0.1627, 0.3339, 0.596], ["Si", 0.3351, 0.6746, 0.5953], ["Si", 0.3254, 0.1659, 0.5942], ["Si", 0.4995, 0.4991, 0.5973], ["Si", 0.6645, 0.8345, 0.595], ["Si", 0.5018, 0.0074, 0.5937], ["Si", 0.6706, 0.3366, 0.5951], ["Si", 0.8353, 0.6659, 0.5959], ["Si", 0.8293, 0.1642, 0.5948], ["C", 0.1663, 0.6677, 0.5801], ["C", 0.3328, 0.003, 0.5798], ["C", 0.1617, 0.1673, 0.581], ["C", 0.3325, 0.5029, 0.5827], ["C", 0.4999, 0.8379, 0.581], ["C", 0.4982, 0.3322, 0.5822], ["C", 0.6668, 0.6666, 0.5824], ["C", 0.8313, 0.9991, 0.5808], ["C", 0.6674, 0.17, 0.58], ["C", 0.833, 0.502, 0.5803], ["C", 0.998, 0.8338, 0.5801], ["C", 0.998, 0.3335, 0.5812], ["Si", 0.1666, 0.6658, 0.5387], ["Si", 0.3343, 0.0014, 0.5385], ["Si", 0.1655, 0.1675, 0.5401], ["Si", 0.3337, 0.5005, 0.541], ["Si", 0.5007, 0.8341, 0.5401], ["Si", 0.4998, 0.3336, 0.5407], ["Si", 0.6663, 0.6658, 0.5409], ["Si", 0.8329, 0.0002, 0.5401], ["Si", 0.6674, 0.1673, 0.5398], ["Si", 0.8324, 0.4997, 0.5399], ["Si", 0.9985, 0.8332, 0.5388], ["Si", 0.9992, 0.3326, 0.5403], ["C", 0.1667, 0.5, 0.5262], ["C", 0.3333, 0.8333, 0.5262], ["C", 0.1667, 1.0, 0.5262], ["C", 0.3333, 0.3333, 0.5262], ["C", 0.5, 0.6667, 0.5262], ["C", 0.5, 0.1667, 0.5262], ["C", 0.6667, 0.5, 0.5262], ["C", 0.8333, 0.8333, 0.5262], ["C", 0.6667, 1.0, 0.5262], ["C", 0.8333, 0.3333, 0.5262], ["C", 0.0, 0.6667, 0.5262], ["C", 0.0, 0.1667, 0.5262], ["Si", 0.1667, 0.5, 0.4852], ["Si", 0.3333, 0.8333, 0.4852], ["Si", 0.1667, 1.0, 0.4852], ["Si", 0.3333, 0.3333, 0.4852], ["Si", 0.5, 0.6667, 0.4852], ["Si", 0.5, 0.1667, 0.4852], ["Si", 0.6667, 0.5, 0.4852], ["Si", 0.8333, 0.8333, 0.4852], ["Si", 0.6667, 1.0, 0.4852], ["Si", 0.8333, 0.3333, 0.4852], ["Si", 0.0, 0.6667, 0.4852], ["Si", 0.0, 0.1667, 0.4852], ["C", 0.1667, 0.6667, 0.4715], ["C", 0.3333, 0.0, 0.4715], ["C", 0.1667, 0.1667, 0.4715], ["C", 0.3333, 0.5, 0.4715], ["C", 0.5, 0.8333, 0.4715], ["C", 0.5, 0.3333, 0.4715], ["C", 0.6667, 0.6667, 0.4715], ["C", 0.8333, 0.0, 0.4715], ["C", 0.6667, 0.1667, 0.4715], ["C", 0.8333, 0.5, 0.4715], ["C", 0.0, 0.8333, 0.4715], ["C", 0.0, 0.3333, 0.4715], ["Si", 0.1667, 0.6667, 0.4305], ["Si", 0.3333, 0.0, 0.4305], ["Si", 0.1667, 0.1667, 0.4305], ["Si", 0.3333, 0.5, 0.4305], ["Si", 0.5, 0.8333, 0.4305], ["Si", 0.5, 0.3333, 0.4305], ["Si", 0.6667, 0.6667, 0.4305], ["Si", 0.8333, 0.0, 0.4305], ["Si", 0.6667, 0.1667, 0.4305], ["Si", 0.8333, 0.5, 0.4305], ["Si", 0.0, 0.8333, 0.4305], ["Si", 0.0, 0.3333, 0.4305], ["C", 1.0, 0.5, 0.417], ["C", 0.1667, 0.8333, 0.417], ["C", 0.0, 0.0, 0.417], ["C", 0.1667, 0.3333, 0.417], ["C", 0.3333, 0.6667, 0.417], ["C", 0.3333, 0.1667, 0.417], ["C", 0.5, 0.5, 0.417], ["C", 0.6667, 0.8333, 0.417], ["C", 0.5, 1.0, 0.417], ["C", 0.6667, 0.3333, 0.417], ["C", 0.8333, 0.6667, 0.417], ["C", 0.8333, 0.1667, 0.417], ["Si", 1.0, 0.5, 0.3759], ["Si", 0.1667, 0.8333, 0.3759], ["Si", 0.0, 0.0, 0.3759], ["Si", 0.1667, 0.3333, 0.3759], ["Si", 0.3333, 0.6667, 0.3759], ["Si", 0.3333, 0.1667, 0.3759], ["Si", 0.5, 0.5, 0.3759], ["Si", 0.6667, 0.8333, 0.3759], ["Si", 0.5, 1.0, 0.3759], ["Si", 0.6667, 0.3333, 0.3759], ["Si", 0.8333, 0.6667, 0.3759], ["Si", 0.8333, 0.1667, 0.3759], ["C", 0.1667, 0.6667, 0.3623], ["C", 0.3333, 0.0, 0.3623], ["C", 0.1667, 0.1667, 0.3623], ["C", 0.3333, 0.5, 0.3623], ["C", 0.5, 0.8333, 0.3623], ["C", 0.5, 0.3333, 0.3623], ["C", 0.6667, 0.6667, 0.3623], ["C", 0.8333, 0.0, 0.3623], ["C", 0.6667, 0.1667, 0.3623], ["C", 0.8333, 0.5, 0.3623], ["C", 0.0, 0.8333, 0.3623], ["C", 0.0, 0.3333, 0.3623], ["H", 0.1667, 0.6667, 0.3391], ["H", 0.3333, 0.0, 0.3391], ["H", 0.1667, 0.1667, 0.3391], ["H", 0.3333, 0.5, 0.3391], ["H", 0.5, 0.8333, 0.3391], ["H", 0.5, 0.3333, 0.3391], ["H", 0.6667, 0.6667, 0.3391], ["H", 0.8333, 0.0, 0.3391], ["H", 0.6667, 0.1667, 0.3391], ["H", 0.8333, 0.5, 0.3391], ["H", 0.0, 0.8333, 0.3391], ["H", 0.0, 0.3333, 0.3391], ["Si", 0.0052, 0.4993, 0.9997], ["Si", 0.1688, 0.8343, 0.9988], ["Si", 0.0041, 0.0023, 0.9995], ["Si", 0.166, 0.3319, 0.01], ["Si", 0.3323, 0.6685, 0.0006], ["Si", 0.3389, 0.1738, 0.999], ["Si", 0.4948, 0.4989, 0.0006], ["Si", 0.6661, 0.8311, 0.9989], ["Si", 0.5008, 0.0013, 0.9983], ["Si", 0.6696, 0.3333, 0.9993], ["Si", 0.834, 0.6655, 0.9987], ["Si", 0.8335, 0.1626, 0.9985], ["C", 0.1672, 0.668, 0.0139], ["C", 0.3348, 0.0031, 0.0124], ["C", 0.17, 0.167, 0.0144], ["C", 0.3314, 0.5015, 0.0153], ["C", 0.501, 0.8346, 0.013], ["C", 0.5037, 0.3362, 0.0136], ["C", 0.666, 0.6649, 0.0129], ["C", 0.8343, 0.9981, 0.0129], ["C", 0.6681, 0.166, 0.0128], ["C", 0.8369, 0.5001, 0.0127], ["C", 0.0009, 0.8332, 0.0127], ["C", 0.9979, 0.3301, 0.0143], ["Si", 0.1665, 0.6676, 0.0544], ["Si", 0.3341, 0.0007, 0.0537], ["Si", 0.1672, 0.1656, 0.0557], ["Si", 0.3335, 0.501, 0.0561], ["Si", 0.5003, 0.8343, 0.054], ["Si", 0.5014, 0.3336, 0.0543], ["Si", 0.6672, 0.6664, 0.054], ["Si", 0.8326, 0.9989, 0.0539], ["Si", 0.6663, 0.1658, 0.0539], ["Si", 0.8341, 0.5006, 0.0539], ["Si", 0.9995, 0.8326, 0.0539], ["Si", 0.9984, 0.3326, 0.0556], ["C", 0.1667, 0.5, 0.0681], ["C", 0.3333, 0.8333, 0.0681], ["C", 0.1667, 1.0, 0.0681], ["C", 0.3333, 0.3333, 0.0681], ["C", 0.5, 0.6667, 0.0681], ["C", 0.5, 0.1667, 0.0681], ["C", 0.6667, 0.5, 0.0681], ["C", 0.8333, 0.8333, 0.0681], ["C", 0.6667, 1.0, 0.0681], ["C", 0.8333, 0.3333, 0.0681], ["C", 0.0, 0.6667, 0.0681], ["C", 0.0, 0.1667, 0.0681], ["Si", 0.1667, 0.5, 0.1092], ["Si", 0.3333, 0.8333, 0.1092], ["Si", 0.1667, 1.0, 0.1092], ["Si", 0.3333, 0.3333, 0.1092], ["Si", 0.5, 0.6667, 0.1092], ["Si", 0.5, 0.1667, 0.1092], ["Si", 0.6667, 0.5, 0.1092], ["Si", 0.8333, 0.8333, 0.1092], ["Si", 0.6667, 1.0, 0.1092], ["Si", 0.8333, 0.3333, 0.1092], ["Si", 0.0, 0.6667, 0.1092], ["Si", 0.0, 0.1667, 0.1092], ["C", 0.1667, 0.6667, 0.1229], ["C", 0.3333, 0.0, 0.1229], ["C", 0.1667, 0.1667, 0.1229], ["C", 0.3333, 0.5, 0.1229], ["C", 0.5, 0.8333, 0.1229], ["C", 0.5, 0.3333, 0.1229], ["C", 0.6667, 0.6667, 0.1229], ["C", 0.8333, 0.0, 0.1229], ["C", 0.6667, 0.1667, 0.1229], ["C", 0.8333, 0.5, 0.1229], ["C", 0.0, 0.8333, 0.1229], ["C", 0.0, 0.3333, 0.1229], ["Si", 0.1667, 0.6667, 0.1638], ["Si", 0.3333, 0.0, 0.1638], ["Si", 0.1667, 0.1667, 0.1638], ["Si", 0.3333, 0.5, 0.1638], ["Si", 0.5, 0.8333, 0.1638], ["Si", 0.5, 0.3333, 0.1638], ["Si", 0.6667, 0.6667, 0.1638], ["Si", 0.8333, 0.0, 0.1638], ["Si", 0.6667, 0.1667, 0.1638], ["Si", 0.8333, 0.5, 0.1638], ["Si", 0.0, 0.8333, 0.1638], ["Si", 0.0, 0.3333, 0.1638], ["C", 1.0, 0.5, 0.1774], ["C", 0.1667, 0.8333, 0.1774], ["C", 0.0, 0.0, 0.1774], ["C", 0.1667, 0.3333, 0.1774], ["C", 0.3333, 0.6667, 0.1774], ["C", 0.3333, 0.1667, 0.1774], ["C", 0.5, 0.5, 0.1774], ["C", 0.6667, 0.8333, 0.1774], ["C", 0.5, 1.0, 0.1774], ["C", 0.6667, 0.3333, 0.1774], ["C", 0.8333, 0.6667, 0.1774], ["C", 0.8333, 0.1667, 0.1774], ["Si", 1.0, 0.5, 0.2184], ["Si", 0.1667, 0.8333, 0.2184], ["Si", 0.0, 0.0, 0.2184], ["Si", 0.1667, 0.3333, 0.2184], ["Si", 0.3333, 0.6667, 0.2184], ["Si", 0.3333, 0.1667, 0.2184], ["Si", 0.5, 0.5, 0.2184], ["Si", 0.6667, 0.8333, 0.2184], ["Si", 0.5, 1.0, 0.2184], ["Si", 0.6667, 0.3333, 0.2184], ["Si", 0.8333, 0.6667, 0.2184], ["Si", 0.8333, 0.1667, 0.2184], ["C", 0.1667, 0.6667, 0.2321], ["C", 0.3333, 0.0, 0.2321], ["C", 0.1667, 0.1667, 0.2321], ["C", 0.3333, 0.5, 0.2321], ["C", 0.5, 0.8333, 0.2321], ["C", 0.5, 0.3333, 0.2321], ["C", 0.6667, 0.6667, 0.2321], ["C", 0.8333, 0.0, 0.2321], ["C", 0.6667, 0.1667, 0.2321], ["C", 0.8333, 0.5, 0.2321], ["C", 0.0, 0.8333, 0.2321], ["C", 0.0, 0.3333, 0.2321], ["H", 0.1667, 0.6667, 0.2553], ["H", 0.3333, 0.0, 0.2553], ["H", 0.1667, 0.1667, 0.2553], ["H", 0.3333, 0.5, 0.2553], ["H", 0.5, 0.8333, 0.2553], ["H", 0.5, 0.3333, 0.2553], ["H", 0.6667, 0.6667, 0.2553], ["H", 0.8333, 0.0, 0.2553], ["H", 0.6667, 0.1667, 0.2553], ["H", 0.8333, 0.5, 0.2553], ["H", 0.0, 0.8333, 0.2553], ["H", 0.0, 0.3333, 0.2553], ["La", 0.6049, 0.475, 0.9327], ["O", 0.8779, 0.4193, 0.905], ["O", 0.8903, 0.259, 0.7428], ["O", 0.5002, 0.0017, 0.9624], ["La", 0.1631, 0.1069, 0.8002], ["O", 0.43, 0.5101, 0.9055], ["La", 0.2979, 0.0313, 0.929], ["O", 0.3114, 0.5348, 0.7494], ["O", 0.6704, 0.3321, 0.9638], ["La", 0.3391, 0.3303, 0.8684], ["O", 0.1569, 0.2898, 0.8302], ["O", 0.8715, 0.482, 0.7066], ["O", 0.6845, 0.343, 0.6303], ["O", 0.6125, 0.446, 0.7418], ["O", 0.0673, 0.8667, 0.9087], ["O", 0.0081, 0.5156, 0.6286], ["La", 0.8734, 0.6738, 0.7352], ["La", 0.0852, 0.7085, 0.7988], ["O", 0.2798, 0.0865, 0.8758], ["La", 0.7802, 0.8524, 0.8007], ["O", 0.7552, 0.6503, 0.8982], ["O", 0.0127, 0.841, 0.6933], ["O", 0.5452, 0.6662, 0.7869], ["O", 0.5073, 0.9887, 0.7366], ["La", 0.6098, 0.7202, 0.8669], ["O", 0.1506, 0.3142, 0.7006], ["O", 0.9761, 0.9624, 0.8414], ["O", 0.3684, 0.2228, 0.6905], ["La", 0.9026, 0.1087, 0.864], ["La", 0.2215, 0.4343, 0.9369], ["Tm", 0.4942, 0.2079, 0.6553], ["O", 0.1563, 0.3278, 0.6318], ["O", 0.4592, 0.4929, 0.9664], ["O", 0.128, 0.7273, 0.7451], ["O", 0.3335, 0.9213, 0.6776], ["O", 0.9478, 0.7962, 0.7815], ["La", 0.2773, 0.9568, 0.723], ["La", 0.1302, 0.1386, 0.6652], ["O", 0.4951, 0.029, 0.6284], ["La", 0.9173, 0.2979, 0.7974], ["O", 0.8622, 0.6793, 0.6307], ["La", 0.7885, 0.7917, 0.6651], ["La", 0.0917, 0.4951, 0.7289], ["O", 0.4947, 0.4922, 0.6326], ["O", 0.0297, 0.654, 0.8526], ["O", 0.6908, 0.9411, 0.8389], ["La", 0.5231, 0.7672, 0.7406], ["O", 0.222, 0.6204, 0.9089], ["La", 0.684, 0.2691, 0.7305], ["La", 0.4703, 0.0748, 0.8546], ["O", 0.2441, 0.9375, 0.8239], ["La", 0.8906, 0.3358, 0.6624], ["O", 0.7639, 0.8338, 0.7414], ["La", 0.0192, 0.6368, 0.9296], ["La", 0.1316, 0.5009, 0.8631], ["La", 0.7144, 0.2022, 0.928], ["Tm", 0.3259, 0.5063, 0.7999], ["La", 0.7694, 0.4666, 0.8647], ["O", 0.3289, 0.6579, 0.9657], ["O", 0.3412, 0.1938, 0.964], ["O", 0.9449, 0.0953, 0.7846], ["O", 0.663, 0.8258, 0.9634], ["O", 0.842, 0.167, 0.9636], ["O", 0.8199, 0.1569, 0.6298], ["O", 0.5485, 0.298, 0.8348], ["O", 0.8319, 0.6629, 0.9629], ["O", 0.328, 0.6932, 0.6304], ["La", 0.6217, 0.4653, 0.795], ["O", 0.988, 0.9775, 0.6298], ["O", 0.3759, 0.5692, 0.8458], ["Tm", 0.0918, 0.8794, 0.8624], ["O", 0.0272, 0.0209, 0.9649], ["O", 0.8746, 0.3051, 0.847], ["O", 0.6521, 0.1891, 0.6828], ["O", 0.7107, 0.631, 0.8347], ["O", 0.8381, 0.4606, 0.7812], ["La", 0.575, 0.9464, 0.6669], ["O", 0.567, 0.2983, 0.8975], ["O", 0.184, 0.1026, 0.7464], ["O", 0.0221, 0.4858, 0.9651], ["O", 0.306, 0.1471, 0.6293], ["O", 0.4702, 0.9883, 0.9016], ["O", 0.1302, 0.5169, 0.8017], ["O", 0.7336, 0.9427, 0.9016], ["O", 0.6562, 0.8358, 0.6303], ["La", 0.8642, 0.8737, 0.932], ["O", 0.1742, 0.832, 0.9634], ["La", 0.3552, 0.3446, 0.7327], ["La", 0.3358, 0.5305, 0.6628], ["La", 0.1168, 0.7364, 0.6589], ["O", 0.1526, 0.5741, 0.6824], ["O", 0.1242, 0.2999, 0.8936], ["O", 0.8526, 0.0211, 0.6838], ["La", 0.4783, 0.8125, 0.9302], ["La", 0.9461, 0.0745, 0.7316], ["O", 0.5329, 0.7175, 0.6903], ["O", 0.366, 0.3361, 0.786]]}, "definitions": "The barrier for holes is the channel's valence edge less the insulator's, and that for electrons is the insulator's conduction edge less the channel's. By our own rule, the glass's valence edge passes over one filled level for every 20 anions, which in oxides usually puts it 0.2 to 0.7 eV under the highest, and with nitrogen can put it further. Its conduction edge passes over up to as many empty levels that are spread over fewer than ten atoms.", "notes_on_the_results": {"caveats": ["Half or more of this design's stacks partly crystallised, so its mean barriers aren't those of a wholly amorphous insulator."]}, "run_times": ["r²SCAN and HSE06 on the channel's crystal in our DFT code (8 atoms): 8 s on 16 vCPUs (Intel Xeon).", "melt, quench and vibrations of the glass with PET-MAD, 6 runs (95 atoms): 990 to 1,668 s each on 4 vCPUs (AMD EPYC, Intel Xeon).", "r²SCAN relaxation of the glass in our DFT code, 6 runs (95 atoms): 172 to 1,456 s each on 16 vCPUs (AMD EPYC, Intel Xeon).", "levels of the glass in our DFT code, once with HSE06 and twice with dielectric-dependent PBE0, 6 runs (95 atoms): 275 to 495 s each on 16 vCPUs (AMD EPYC, Intel Xeon).", "melt and quench of the insulator on the channel with PET-MAD, 10 runs (265 atoms): 951 to 2,254 s each on 16 vCPUs (AMD EPYC, Intel Xeon).", "r²SCAN relaxation of the stack in our DFT code, 10 runs (361 atoms): 263 to 1,034 s each on 16 vCPUs (AMD EPYC, Intel Xeon)."]}